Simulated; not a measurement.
{"formula": "Ba4CaTe5", "space_group": "R-3m", "property": "electronic permittivity and Born charges", "method": {"name": "HSE06 perturbation theory, with the ions held, on the structure from r²SCAN+rVV10", "program": "dft", "known_error": "In our tests of HSE06 on 19 crystals without moments, the electronic permittivity was typically 2% from the measured one, and at worst 35% too low."}, "notes": ["The indices and the reflectance, at normal incidence, hold well below the gap and above the vibrations, and the polarisability is by Clausius and Mossotti's relation. A single permittivity is a mean over directions, and the single index and the reflectance follow from the mean electronic permittivity. The principal indices are listed lowest first, and the birefringence is their spread.", "Tensors have x along a and y in the plane of a and b, and a Born tensor is that of the atom at its site's listed position, with a row for each direction of the field. An element's sites are numbered in the structure's order.", "The structure's stability wasn't tested in HSE06.", "The values leave out spin–orbit coupling.", "The remaining notes are on the crystal's structure and ground state.", "The gap in r²SCAN+rVV10 is typically 20 to 30% too narrow, by our tests.", "With spin–orbit coupling a gap in r²SCAN+rVV10 is usually too narrow, so it needn't be nearer the real one than the gap without."], "caution": "Some of these results are doubtful; see the notes after them.", "values": {"electronic_permittivity": 5.39, "refractive_index": 2.32, "principal_refractive_indices": [2.317, 2.317, 2.332], "birefringence": 0.014, "reflectance_below_the_gap": 0.158, "electronic_polarisability_Å3_per_formula_unit": 57.9, "electronic_permittivity_tensor": [[5.37, 0, 0], [0, 5.37, 0], [0, 0, 5.44]], "born_charges_e": [{"site": "Ba1", "mean": 2.53, "tensor": [[2.48, 0, 0], [0, 2.48, 0], [0, 0, 2.63]]}, {"site": "Ba2", "mean": 2.53, "tensor": [[2.49, 0, 0], [0, 2.49, 0], [0, 0, 2.62]]}, {"site": "Ca", "mean": 2.37, "tensor": [[2.53, 0, 0], [0, 2.53, 0], [0, 0, 2.05]]}, {"site": "Te1", "mean": -2.53, "tensor": [[-2.48, 0, 0], [0, -2.48, 0], [0, 0, -2.63]]}, {"site": "Te2", "mean": -2.53, "tensor": [[-2.48, 0, 0], [0, -2.48, 0], [0, 0, -2.62]]}, {"site": "Te3", "mean": -2.45, "tensor": [[-2.51, 0, 0], [0, -2.51, 0], [0, 0, -2.34]]}]}, "structure": {"cell": {"a": 4.863, "c": 59.753}, "sites": [["Ba", "6c", 0, 0, 0.2012], ["Ba", "6c", 0, 0, 0.3963], ["Ca", "3a", 0, 0, 0], ["Te", "3b", 0, 0, 0.5], ["Te", "6c", 0, 0, 0.0975], ["Te", "6c", 0, 0, 0.3051]], "relaxed_in": "r²SCAN+rVV10", "starting_structure": "a calculated one from the Alexandria database"}, "ground_state": {"method": "r²SCAN+rVV10", "program": "dft", "energy_above_hull_meV_per_atom": 18, "magnetic_order": "none"}, "notes_on_the_results": {"notes": ["Those differ slightly, which adds to the error of any difference between the runs, and can by itself fail a check.", "The field's k-mesh was a little too coarse. So HSE06's response is corrected by two thirds of the change that r²SCAN shows from that mesh to a converged one, since HSE06's electronic permittivity changed by about that share in our tests. Uncorrected, the mean electronic permittivity is 5.26."]}, "run_times": {"this_property": ["HSE06 single point (10 atoms, 16 k-points): 25 s on 16 vCPUs (Intel Xeon).", "HSE06 DFPT permittivity and Born charges with their ground state (10 atoms, 16 k-points): 15 min on 32 vCPUs (Intel Xeon).", "r²SCAN DFPT permittivity and Born charges with their ground state (10 atoms, 16 k-points): 6.9 min on 4 vCPUs (Intel Xeon).", "r²SCAN DFPT permittivity and Born charges with their ground state (10 atoms, 49 k-points, further k-points of its own for the field's response): 45 s on 16 vCPUs (AMD EPYC).", "Together these used 8.5 vCPU-hours."]}}